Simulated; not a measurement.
{"formula": "MgAg12Al3", "space_group": "P4/mmm", "property": "orbital make-up of the electronic states", "method": {"name": "r²SCAN, with Löwdin's projections of the states", "program": "our DFT code", "known_error": "In our tests on 61 crystals, our DFT code and VASP agreed within 0.05 eV on a centre and 1 point on a share nine times in ten, but another choice of orbitals often changes a share by 10 to 60% of itself, and typically moves a centre by 0.1 eV, or by 0.3 for an early metal's d and 0.7 for a metal's p."}, "notes": ["Our DFT code projects the states on free atoms' orbitals, made orthogonal by Löwdin's method, and our own script averages over energy, so counts and shares are approximate.", "A shell's centre is the mean energy of the middle 80% of its filled states, over all its element's atoms, and its marks are the means around their 10% and 90% points. Its count includes its share of the bonds, so a formally empty shell has one too.", "Energies are from the Fermi level, and states are counted down to −12 eV, or −17 for Al 3p. A shell may have gaps between its marks, so its centre is a mean and needn't be a level. Weight in a distant band can pull a mark far out, and the centre too.", "Densities of states are of both spins, and are converged to about 5%, except beside narrow peaks and in dips. Those at the Fermi level are averaged over about 0.1 eV, so beside a steep edge they take in its tail."], "caution": "Some of these results are doubtful; see the notes after them.", "values": {"filled_shells": {"Ag 4d": {"electrons_per_atom": 9.8, "centre_eV": -5.23, "lower_mark_eV": -6.5, "upper_mark_eV": -3.9}, "Al 3p": {"electrons_per_atom": 2.6, "centre_eV": -3.46, "lower_mark_eV": -6.7, "upper_mark_eV": -0.4}}, "states_at_the_fermi_level_per_eV_per_atom": 0.28, "mean_states_per_eV_per_atom_in_ranges_from_the_fermi_level": {"−1.5 to 0 eV": 0.3, "−0.3 to 0 eV": 0.31, "0 to 0.3 eV": 0.28, "0 to 1.5 eV": 0.26}, "shares_at_the_fermi_level_percent": {"Al 3p": 38, "Ag 4d": 13, "the rest": 49}, "states_at_the_fermi_level_per_eV_per_atom_of_its_element": {"Ag 4d": 0.049, "Al 3p": 0.58}}, "structure": {"cell": {"a": 4.097, "c": 16.076}, "sites": [["Mg", "1a", 0, 0, 0], ["Ag", "1c", 0.5, 0.5, 0], ["Ag", "1d", 0.5, 0.5, 0.5], ["Ag", "2h", 0.5, 0.5, 0.2526], ["Ag", "4i", 0, 0.5, 0.129], ["Ag", "4i", 0, 0.5, 0.3762], ["Al", "1b", 0, 0, 0.5], ["Al", "2g", 0, 0, 0.2518]], "relaxed_in": "r²SCAN", "starting_structure": "a calculated one from the Alexandria database"}, "ground_state": {"method": "r²SCAN", "program": "our DFT code", "energy_above_hull_meV_per_atom": 36, "magnetic_order": "none"}, "notes_on_the_results": {"notes": ["Within 1.5 eV of the Fermi level the density of states, per eV and atom and averaged over about 0.1 eV, is highest (0.34) at −1.10 eV. Within 1.5 eV of the Fermi level it is lowest (0.21) at +0.85 eV.", "The rest of the states lies in shells that aren't named, such as most elements' outer s, or in no orbital, as between the atoms. At the Fermi level it is so large that the named shells are a poor description. Most metals' empty p shells aren't projected on, so their neighbours' counts and shares take in part of that weight."]}, "run_times": {"this_property": ["Our DFT code, r²SCAN single point with density of states (16 atoms, 243 k-points, 1,024-point k-mesh for the density of states): 44 s on 16 vCPUs (Intel Xeon)."]}}